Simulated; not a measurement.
{"kind": "a ferroelectric domain wall's energy and its barrier to moving", "material": "BN", "phase": "wurtzite (P6₃mc), whose non-polar parent has flat hexagonal layers. That phase is assumed, and needn't be the stable one, nor switch in practice", "condition": "a bulk crystal strained across its polar axis, by +4% in both directions, with c relaxed, as in a film", "wall": "180° wall on (31-40), an IDB* with a kink every 3½ cells, whose step moves those kinks", "method": "Plane-wave PAW DFT at 0 K, with no applied field and no zero-point energy, in our DFT code, whose builds are named with the runs below. The main method is r²SCAN+rVV10, on whose forces the structures were relaxed. The periodic cell has 140 sites and two walls, and is 22 Å long. Its first two vectors are the single domain's, and its third was free, under that domain's own stress, so that the energies are enthalpies. The two domains were joined at a plane and relaxed, from 3 starts. The learned potential PET-MAD then relaxed 15 shaken or shifted copies of one wall, and found no other low form that passed our tests. The step is a climbing elastic band of 7 images, on which one wall moves by 0.63 Å to its next like place, everywhere at once. PET-MAD relaxed 4 starting paths, and DFT 2 of them, with steps that the potential proposed. All that was done again in r²SCAN and PBEsol, each from its own relaxed crystal. The values in LDA and HSE06 are single points on the main method's structures, stretched to each one's own lattice, which tend to agree better than separate relaxations would. Our DFT code's energies are on a 5×2×1 k-mesh through Γ, where the relaxations had it shifted, at a cutoff of 540 eV (510 in HSE06). Its search for lower electronic states was on for each of those points, which were closed shells, without spin. A real wall moves far more easily, by small nuclei and with the help of heat.", "numerical_checks": "In a few early wurtzites and PbTiO₃, VASP's wall energies and barriers on the same structures lay within 3% of these. In 19 walls a search three times as wide changed no energy by over 0.1%, and lowered no barrier by over 3.4 mJ/m² (7%). In short cells of 17 wurtzites and PbTiO₃ the RPA's wall energies lay 3 to 14% over r²SCAN's, and its barriers within 9%. In AgI, CuI and CuBr its energies were 25 to 290% higher, and its barriers up to 41%. In nine fluorites its energies lay within 3%, but for the Pbca wall's, which were about 10 mJ/m² (35 to 71%) lower, and its barriers were up to 54% higher. In longer cells GaN's values moved by under 1%, and the energy and barrier of PbTiO₃'s 90° wall by 1.5 and 11%.", "series": ["The 180° wall on (31-40), an IDB* with a kink every 3½ cells, whose step moves those kinks, in bulk BN that is strained across its polar axis, changing the biaxial strain"], "lab_check": "No measured barrier or binding energy was found, nor any directly measured wall energy, so those are unchecked. The main method met five of six marks on walls' structure and gap, which were set beforehand. At GaN's (10-10) wall one domain's Ga layers lie 7.5 pm along c from the other's N layers, against a measured 8 ± 1 (7% less), and the wall expands by 4.7 pm, against 0 ± 4, which is the miss (1.7% of the planes' spacing; Labat et al., doi:10.1021/acsnano.5b03857). That plane is lower than (11-20), as is seen. The gap there is unchanged within 0.4%, where luminescence suggests a fall of 0.55% (arXiv:1607.04036). That met its mark only barely, so small changes of a gap shouldn't be trusted. In GaN with 31% Sc, the steps between facing columns are 2% larger for the metals, and 15% smaller for N, than those imaged in a film that its authors modelled at that share (arXiv:2312.08645).", "doubts": ["Some of these results are doubtful; see the notes after them."], "wall_energy_mJ_per_m2": {"r²SCAN+rVV10": 766.0, "r²SCAN": 743.6, "PBEsol": 748.4, "LDA": 794.9, "HSE06": 750.8}, "barrier_to_one_step_mJ_per_m2": {"r²SCAN+rVV10": 443.9, "r²SCAN": 444.5, "PBEsol": 424.2, "LDA": 442.0, "HSE06": 460.6}, "agreement": "The methods agree on the sign of the wall's energy, and span 6% of the largest value. The methods agree on the sign of the barrier, and span 8% of the largest value.", "frame": "The wall lies in the xy plane, with the domain A above it and B below, and a step moves it upwards, so that B grows. From the non-polar parent, A's cations are shifted against its anions towards +x, and B's towards −x, and at a 90° wall both towards +z as well. A row is a line of atoms along x.", "in_r²SCAN+rVV10": {"single_domain": {"lattice_Å": {"a": 2.644, "c": 4.187}, "tensile_stress_GPa": {"a": 36.7, "c": 0.0}, "change_of_polarisation_as_the_wall_passes_by_Berry_phases_µC_per_cm2": 403.4}, "expansion_across_the_wall_pm": 4, "offset_of_A's_cation_lattice_from_B's_along_x_and_y_pm": [66, 1], "rows_across_the_wall": {"columns": "element, height above the wall (Å), shift along x (Å) from the middle of its three anions in the basal plane and the two along c", "rows": ["B -5.2 -0.527", "B -5.0 -0.526", "B -4.6 -0.526", "B -4.3 -0.525", "B -3.9 -0.528", "B -3.7 -0.525", "B -3.3 -0.529", "B -3.1 -0.527", "B -2.6 -0.529", "B -2.4 -0.529", "B -2.0 -0.531", "B -1.8 -0.532", "B -1.4 -0.453", "B -1.2 -0.533", "B -0.7 -0.453", "B -0.5 -0.455", "B -0.1 -0.456", "B 0.1 0.456", "B 0.5 0.455", "B 0.7 0.453", "B 1.2 0.533", "B 1.4 0.453", "B 1.8 0.532", "B 2.0 0.531", "B 2.4 0.529", "B 2.6 0.529", "B 3.1 0.527", "B 3.3 0.529", "B 3.7 0.525", "B 3.9 0.528", "B 4.3 0.525", "B 4.6 0.526", "B 5.0 0.526", "B 5.2 0.526", "B 5.6 0.526"]}, "bonds_and_charges": {"about": "An ion's neighbours are the counter-ions within 1.27 times the mean of its three shortest bonds.", "in_a_domain": {"B": {"ions_by_number_of_neighbours": {"4": 2}, "shortest_mean_longest_bond_Å": [1.567, 1.603, 1.614], "least_and_most_Bader_charge": [2.23, 2.24]}, "N": {"least_and_most_Bader_charge": [-2.24, -2.23]}}, "within_2.9_Å_of_the_wall": {"B": {"ions_by_number_of_neighbours": {"4": 18}, "shortest_mean_longest_bond_Å": [1.558, 1.598, 1.642], "least_and_most_Bader_charge": [2.23, 2.25]}, "N": {"least_and_most_Bader_charge": [-2.25, -2.23]}}, "the_same_at_the_top_of_the_step": {"B": {"ions_by_number_of_neighbours": {"3": 1, "4": 18}, "shortest_mean_longest_bond_Å": [1.549, 1.595, 1.641], "least_and_most_Bader_charge": [2.22, 2.26]}, "N": {"least_and_most_Bader_charge": [-2.28, -2.17]}}}, "step": {"wall's_area_in_the_cell_Å2": 39.9, "images'_energies_meV": [0, 443, 1105, 768, 760, 1105, 650, 116, 0], "share_of_the_step's_dipole_by_formal_charges": [0.0, 0.11, 0.3, 0.45, 0.55, 0.7, 0.85, 0.95, 1.0], "furthest_move": "B, by 0.67 Å", "order": "The cell's 2 moving rows go one after another.", "field_that_would_tilt_every_image_below_the_start_to_first_order_MV_per_cm": 62.0}}, "in_r²SCAN": {"lattice_Å": {"a": 2.646, "c": 4.19}, "tensile_stress_GPa": {"a": 36.5, "c": 0.0}, "change_of_polarisation_as_the_wall_passes_by_Berry_phases_µC_per_cm2": 402.9}, "in_PBEsol": {"lattice_Å": {"a": 2.643, "c": 4.184}, "tensile_stress_GPa": {"a": 35.9, "c": 0.0}, "change_of_polarisation_as_the_wall_passes_by_Berry_phases_µC_per_cm2": 401.8}, "band_edges": {"about": "On the k-mesh, with the potentials lined up in the middles of the domains.", "r²SCAN+rVV10": {"gap_of_a_single_domain_eV": 5.971, "gap_of_the_cell_with_walls_eV": 5.894, "shifts_of_its_valence_and_conduction_edges_eV": [0.0, -0.08]}, "HSE06": {"gap_of_a_single_domain_eV": 6.801, "gap_of_the_cell_with_walls_eV": 6.729, "shifts_of_its_valence_and_conduction_edges_eV": [0.0, -0.08]}}, "structure_in_r²SCAN+rVV10": {"about": "The atoms within 5.5 Å of the plane where the domains were joined, in Å.", "cell": [[4.187, 0.0, 0.0], [0.0, 9.531, 0.0], [0.0, 5.51, 22.31]], "atoms": ["B 1.760 6.884 -5.208", "N 0.192 6.884 -5.208", "B -0.334 2.850 -4.993", "N 2.286 2.851 -4.993", "B 1.760 4.318 -4.571", "N 0.193 4.317 -4.571", "B -0.333 0.285 -4.359", "N 2.286 0.286 -4.359", "B 1.759 1.753 -3.938", "N 0.193 1.753 -3.937", "B -0.333 7.251 -3.725", "N 2.286 7.251 -3.725", "B 1.758 -0.815 -3.306", "N 0.192 -0.815 -3.305", "B -0.334 4.686 -3.091", "N 2.286 4.685 -3.090", "B 1.758 6.150 -2.671", "N 0.192 6.151 -2.669", "B -0.334 2.115 -2.445", "N 2.290 2.119 -2.447", "B 1.758 3.584 -2.024", "N 0.196 3.581 -2.026", "B -0.335 -0.445 -1.808", "N 2.292 -0.447 -1.814", "B 1.757 1.009 -1.432", "N 0.196 1.009 -1.427", "B -0.336 6.526 -1.174", "N 2.292 6.524 -1.180", "B 1.758 7.975 -0.796", "N 0.196 7.977 -0.791", "B -0.337 3.992 -0.571", "N 2.292 3.984 -0.571", "B 1.757 5.408 -0.161", "N 0.199 5.415 -0.157", "B 0.332 1.400 0.162", "N 1.890 1.393 0.157", "B 2.426 2.816 0.572", "N -0.204 2.824 0.572", "B 0.330 8.364 0.797", "N 1.893 8.363 0.792", "B 2.425 0.282 1.175", "N -0.204 0.284 1.180", "B 0.331 5.799 1.432", "N 1.893 5.799 1.427", "B 2.424 7.253 1.808", "N -0.204 7.255 1.814", "B 0.330 3.224 2.025", "N 1.893 3.227 2.027", "B 2.422 4.692 2.446", "N -0.201 4.689 2.448", "B 0.330 0.658 2.672", "N 1.896 0.657 2.670", "B 2.422 2.122 3.092", "N -0.197 2.123 3.091", "B 0.331 7.624 3.307", "N 1.896 7.623 3.305", "B 2.421 9.088 3.726", "N -0.198 9.088 3.725", "B 0.330 5.055 3.938", "N 1.896 5.055 3.937", "B 2.421 6.523 4.359", "N -0.198 6.522 4.359", "B 0.328 2.490 4.572", "N 1.896 2.491 4.572", "B 2.422 3.957 4.994", "N -0.198 3.957 4.994", "B 0.329 9.456 5.208", "N 1.896 9.456 5.209"]}, "notes_on_the_results": {"doubts": ["In PBEsol: The band didn't fully converge, and the largest force at its top is 0.02 eV/Å."]}, "run_times": ["r²SCAN+rVV10 relaxation of the unit cell in our DFT code, with starts or steps proposed by the learned potential PET-MAD, and its Berry phases, 2 runs (4 atoms): 34 to 35 s each on 8 vCPUs (AMD EPYC).", "r²SCAN+rVV10 relaxations and elastic bands of a clean wall in our DFT code, with starts or steps proposed by the learned potential PET-MAD (140 atoms): 1,008 s on 16 vCPUs (AMD EPYC).", "r²SCAN+rVV10 single points in our DFT code, with a search for lower electronic states (140 atoms): 116 s on 16 vCPUs (Intel Xeon).", "LDA relaxation of the unit cell in our DFT code, with starts or steps proposed by the learned potential PET-MAD, and its Berry phases, 2 runs (4 atoms): 23 to 26 s each on 8 vCPUs (AMD EPYC).", "LDA single points in our DFT code, with a search for lower electronic states (140 atoms): 29 s on 16 vCPUs (AMD EPYC).", "HSE06 relaxation of the unit cell in our DFT code, with starts or steps proposed by the learned potential PET-MAD, 2 runs (4 atoms): 23 to 50 s each on 8 vCPUs (AMD EPYC).", "HSE06 single points in our DFT code, with a search for lower electronic states (140 atoms): 30 s on one H200.", "r²SCAN relaxation of the unit cell in our DFT code, with starts or steps proposed by the learned potential PET-MAD, and its Berry phases, 2 runs (4 atoms): 27 to 46 s each on 8 vCPUs (AMD EPYC).", "r²SCAN relaxations and elastic bands of a clean wall in our DFT code, with starts or steps proposed by the learned potential PET-MAD (140 atoms): 1,045 s on 16 vCPUs (AMD EPYC).", "r²SCAN single points in our DFT code, with a search for lower electronic states (140 atoms): 46 s on 16 vCPUs (AMD EPYC).", "PBEsol relaxation of the unit cell in our DFT code, with starts or steps proposed by the learned potential PET-MAD, and its Berry phases, 2 runs (4 atoms): 21 to 25 s each on 8 vCPUs (AMD EPYC).", "PBEsol relaxations and elastic bands of a clean wall in our DFT code, with starts or steps proposed by the learned potential PET-MAD (140 atoms): 1,248 s on 16 vCPUs (AMD EPYC).", "PBEsol single points in our DFT code, with a search for lower electronic states (140 atoms): 56 s on 16 vCPUs (AMD EPYC)."]}